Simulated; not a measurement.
{"formula": "Pd4Ag3Bi", "space_group": "I4/mmm", "property": "relaxed structure and formation energy", "method": {"name": "r²SCAN", "program": "dft", "known_error": "On alloys and other crystals with few anions or none in our tests, it missed measured formation enthalpies by 0.05 eV per atom and volumes by 1.5% on average. Its competing phases and elements may have used any of our builds. Put on one zero, their energies agreed within 0.13 meV per atom in nine of ten, but about one magnetic run in fifty ended in another state."}, "notes": ["A learned potential took the relaxation's first steps, and DFT finished it. No distortion of lower symmetry was looked for, except any that an order of spins or orbitals brings, so the crystal may be unstable against one.", "The values with spin–orbit coupling rest on a further run, with no atom moved. All the others leave it out. In our tests on four compounds of Pb, formation energies lay 0.12 eV per atom below measured enthalpies on average without the coupling, and 0.03 below with it.", "The hull is built from a list of measured and predicted phases of these elements, in the same method. Most of those were relaxed by a learned potential and then loosely by DFT, which in a few left the potential's cell as it was.", "In our tests the cohesive energies of 22 transition metals missed by 0.4 eV per atom on average, and a compound carries its elements' errors in proportion.", "Without spin–orbit coupling, which lowers free atoms of Tl, Pb, Bi and Po, the cohesive energy is too high.", "The states at the Fermi level are averaged over about 0.1 eV.", "A label such as Ag1 counts that element's sites, in the structure's order.", "The formation energy is relative to fcc Pd (ferromagnetic in r²SCAN, unlike the real metal; the moments lower that metal by about 10 meV per Pd atom), fcc Ag and rhombohedral Bi.", "Our list of phases has no other structure of this formula, so none was compared."], "caution": "Some of these results are doubtful; see the notes after them.", "values": {"formation_energy_eV_per_atom": -0.136, "energy_above_hull_meV_per_atom": 21, "cohesive_energy_eV_per_atom": 3.55, "band_gap_eV": 0.0, "states_at_fermi_level_per_eV_per_atom": 0.32, "unenhanced_sommerfeld_coefficient_mJ_per_K2_per_mol_of_atoms": 0.75, "density_g_per_cm3": 11.69, "volume_Å3_per_atom": 17.01, "magnetic_order": "none", "formation_energy_with_spin_orbit_eV_per_atom": -0.109, "band_gap_with_spin_orbit_eV": 0.0, "states_at_fermi_level_with_spin_orbit_per_eV_per_atom": 0.33, "dimensions_of_bonding": 3, "is_polar": false, "nearest_neighbours_Å": {"Pd–Ag": 2.77, "Pd–Bi": 2.82}, "neighbours": {"Pd": "6 Ag (2 at 2.77, 2 at 2.82 and 2 at 2.85 Å), 2 Bi at 2.82 Å and 2 Pd at 2.99 and 3.01 Å", "Ag1": "8 Pd at 2.82 Å and 2 Ag at 2.93 Å", "Ag2": "8 Pd (4 at 2.77 and 4 at 2.85 Å), 1 Ag at 2.93 Å and 1 Bi at 3.07 Å", "Bi": "8 Pd at 2.82 Å and 2 Ag at 3.07 Å"}, "lowest_mixture_of_other_formulas": [{"formula": "PdAg3", "space_group": "P4/mmm", "share_of_atoms": 0.5, "formation_energy_eV_per_atom": -0.075, "structure_is_by_analogy": true}, {"formula": "Pd3Bi", "space_group": "Pmma", "share_of_atoms": 0.5, "formation_energy_eV_per_atom": -0.239, "structure_is_from": "the Materials Project"}], "energy_above_that_mixture_meV_per_atom": 21}, "structure": {"cell": {"a": 4.761, "c": 12.005}, "sites": [["Pd", "8g", 0, 0.5, 0.1255], ["Ag", "2a", 0, 0, 0], ["Ag", "4e", 0, 0, 0.2442], ["Bi", "2b", 0, 0, 0.5]], "relaxed_in": "r²SCAN", "before_relaxation": {"source": "a calculated one from the Alexandria database", "space_group": "I4/mmm", "cell": {"a": 4.298, "c": 15.179}, "sites": [["Pd", "8g", 0, 0.5, 0.1262], ["Ag", "2a", 0, 0, 0], ["Ag", "4e", 0, 0, 0.2487], ["Bi", "2b", 0, 0, 0.5]]}}, "notes_on_the_results": {"notes": ["In a separate calculation of its elastic constants at 0 K, a strain lowered the structure's energy, so it came out mechanically unstable. These values are for it undistorted.", "The crystal's relaxation moved far from the starting structure.", "No lower state came from starting with parallel spins."]}, "run_times": {"relaxation_and_ground_state": ["The learned potential PET-MAD, first guess at the structure, which DFT may not use (8 atoms): 10 s on 4 vCPUs (AMD EPYC).", "r²SCAN single point, 5 runs (8 atoms): from 6 s (243 k-points, light settings) to 15 s (864 k-points) on 4 vCPUs (AMD EPYC), summing to 52 s.", "r²SCAN relaxation, 2 runs (8 atoms): 15 s (256 k-points, 4 steps) and 40 s (288 k-points, 13 steps) on 4 vCPUs (AMD EPYC).", "r²SCAN relaxation (8 atoms, 864 k-points, 4 steps): 12 s on 16 vCPUs (AMD EPYC).", "r²SCAN single point with band energies (8 atoms, 400 k-points, bands at 153 k-points): 25 s on 4 vCPUs (AMD EPYC).", "r²SCAN single point with density of states (8 atoms, 147 k-points, 1,176-point k-mesh for the density of states): 16 s on 4 vCPUs (AMD EPYC).", "r²SCAN+SOC single point with density of states (8 atoms, 147 k-points, 1,176-point k-mesh for the density of states): 18 s on 16 vCPUs (AMD EPYC).", "Together these used 19 vCPU-minutes."]}}